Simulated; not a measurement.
{"formula": "SrIrGa2", "space_group": "R-3m", "property": "Bader charges", "method": {"name": "r²SCAN, with Bader's analysis of the density", "program": "our DFT code", "known_error": "In our tests on over 100 crystals, our DFT code's and VASP's mean charges of an element differed by 0.01 e in the median, and by about 0.3 e at most, in perchlorates, where our DFT code's match a calculation with all the electrons."}, "notes": ["A Bader charge is not an oxidation state: in a salt it's usually smaller, and in an alloy it also counts how the atoms share the space.", "Our own script averages the atoms' charges, and gives any maximum of the density on a bond between two like atoms of a non-metal or metalloid to those atoms.", "Electrons between the atoms, as in an electride, count as an atom's unless the density has a maximum there.", "The values leave out spin–orbit coupling."], "structure": {"cell": {"a": 4.275, "c": 16.551}, "sites": [["Sr", "3a", 0, 0, 0], ["Ir", "3b", 0, 0, 0.5], ["Ga", "6c", 0, 0, 0.202]], "relaxed_in": "r²SCAN", "starting_structure": "a calculated one from the Alexandria database"}, "values": {"mean_charges_e": {"Sr": 1.41, "Ir": -1.62, "Ga": 0.11}, "mean_basin_volumes_Å3": {"Sr": 20.1, "Ir": 29.9, "Ga": 18.7}}, "ground_state": {"method": "r²SCAN", "program": "our DFT code", "energy_above_hull_meV_per_atom": 31, "magnetic_order": "none"}, "run_times": {"this_property": ["Our DFT code, r²SCAN single point with Bader charges (4 atoms, 2,560 k-points): 23 s on 4 vCPUs (AMD EPYC)."]}}